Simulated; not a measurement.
{"formula": "MnAlTe4", "space_group": "P2/m", "property": "Bader charges", "method": {"name": "r²SCAN+rVV10, with Bader's analysis of the density", "program": "our DFT code", "known_error": "In our tests on over 100 crystals, our DFT code's and VASP's mean charges of an element differed by 0.01 e in the median, and by about 0.3 e at most, in perchlorates, where our DFT code's match a calculation with all the electrons."}, "notes": ["Sites are numbered by element in the order of the structure's list, and are given only where an element's atoms differ by 0.05 e or more.", "A Bader charge is not an oxidation state: in a salt it's usually smaller, and in an alloy it also counts how the atoms share the space.", "Our own script averages the atoms' charges, and gives any maximum of the density on a bond between two like atoms of a non-metal or metalloid to those atoms.", "Electrons between the atoms, as in an electride, count as an atom's unless the density has a maximum there.", "The values leave out spin–orbit coupling.", "The remaining notes are on the crystal's structure and ground state.", "r²SCAN+rVV10 can give a metal moments that are too large, or that the real one lacks, and can choose the wrong order."], "structure": {"cell": {"a": 6.638, "b": 3.8, "c": 6.837, "beta": 108.16}, "sites": [["Mn", "1a", 0, 0, 0], ["Al", "1f", 0, 0.5, 0.5], ["Te", "2m", 0.2507, 0, 0.7554], ["Te", "2n", 0.2452, 0.5, 0.238]], "relaxed_in": "r²SCAN+rVV10", "starting_structure": "a calculated one from the Alexandria database"}, "values": {"mean_charges_e": {"Mn": 0.84, "Al": 1.94, "Te": -0.69}, "charges_of_unlike_sites_e": {"Te1": -0.8, "Te2": -0.59}, "mean_basin_volumes_Å3": {"Mn": 12.1, "Al": 7.2, "Te": 36.1}}, "ground_state": {"method": "r²SCAN+rVV10", "program": "our DFT code", "energy_above_hull_meV_per_atom": 82, "magnetic_order": "antiferromagnetic"}, "run_times": {"this_property": ["Our DFT code, r²SCAN+rVV10 single point with Bader charges (12 atoms, 280 k-points, spin-polarised): 39 s on 16 vCPUs (AMD EPYC)."]}}